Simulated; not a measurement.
{"formula": "AuTeCl7", "space_group": "P-1", "property": "refractive index and optical absorption", "method": {"name": "r²SCAN+rVV10 by independent particles, moved to HSE06's gap, without excitons, local fields, phonons or spin–orbit coupling", "program": "dft", "known_error": "In our tests on three crystals of molecules or rare-gas atoms the refractive index was 6 to 9% too high, partly because their relaxed cells are denser than the measured ones."}, "notes": ["Local fields, which are strong in a molecule or a molecular ion, would lower the index most along its bonds, and can halve the birefringence. If p, d or f levels of Au and Te form a band edge, spin–orbit coupling mixes them, which can brighten a weak or forbidden transition, though not one that parity forbids, and can shrink the spread between polarisations.", "The onsets rest on HSE06's gap, which is too narrow in such crystals, and leave out excitons, which lower a real edge and so take back much of that error, or reverse it. In our two tests, that gap lay 0.3 and 0.4 eV above the measured edge of absorption.", "Coordinates of k are in the reciprocal axes of the conventional cell."], "caution": "The crystal's structure or ground state is in some doubt; see the notes after the results.", "values": {"refractive_index_at_long_wavelengths": 2.09, "electronic_permittivity": 4.35, "refractive_index_at_589_nm": 2.2, "refractive_index_at_589_nm_by_polarisation": {"at 11° from b": 2.0, "nearly perpendicular to the ab plane": 2.19, "at 10° from a": 2.4}, "birefringence_at_long_wavelengths": 0.306, "birefringence_at_589_nm": 0.408, "abbe_number": 10, "onset_of_direct_absorption_at_1_per_μm_eV": 2.87, "onset_above_band_gap_eV": 0.25, "onset_of_direct_absorption_at_10_per_μm_eV": 3.54, "direct_absorption_at_589_nm_per_μm": 0, "efficiency_of_an_ideal_solar_cell_0.5_μm_thick_by_direct_absorption_percent": 5.5}, "structure": {"cell": {"a": 7.486, "b": 7.194, "c": 9.544, "alpha": 76.7, "beta": 89.74, "gamma": 89.27}, "sites": [["Au", "2i", 0.0692, 0.265, 0.4681], ["Te", "2i", 0.3165, 0.7176, 0.2284], ["Cl", "2i", 0.0469, 0.155, 0.7138], ["Cl", "2i", 0.0905, 0.3806, 0.2233], ["Cl", "2i", 0.1921, 0.798, 0.9988], ["Cl", "2i", 0.2296, 0.7902, 0.5516], ["Cl", "2i", 0.3681, 0.3236, 0.4838], ["Cl", "2i", 0.424, 0.4098, 0.8514], ["Cl", "2i", 0.4314, 0.0216, 0.2085]], "relaxed_in": "r²SCAN+rVV10", "starting_structure": "a measured one from the Crystallography Open Database"}, "ground_state": {"method": "r²SCAN+rVV10", "program": "dft", "energy_above_hull_meV_per_atom": 0, "magnetic_order": "none"}, "notes_on_the_results": {"notes": ["Every transition is moved up by 0.91 eV, which makes the least direct gap 2.86 eV, as in HSE06. The band gap in HSE06 is 2.62 eV, and without phonons nothing is absorbed between the two.", "The transition across r²SCAN+rVV10's least direct gap, at a point near k = (0.13, 0.08, 0.03), is weak: its Kane energy 2|p|²/m is 0.09 eV, as a mean over polarisations. The first transition at that point whose mean Kane energy is 1 eV or more lies 1.78 eV higher.", "Some polarisation reaches 1 per μm at 2.86 eV, and at 3.06 eV all of them do, a spread of 0.20 eV. The first polarisation lies at 12° from a and the last nearly perpendicular to the ab plane, 84° apart.", "Up to 10 eV, the mean ε₂, smoothed by 0.1 eV, has peaks of 6.5 at 5.2 eV, 1.8 at 7.5 eV and 3.2 at 9.2 eV.", "Sunlight (AM1.5G) offers 4.8 mA/cm² above the band gap of 2.62 eV, of which a film 500 nm thick on a mirror, with no reflection at its front, absorbs 2.6 by direct transitions. With only the radiative loss of a perfect absorber with that gap, a film's efficiency would be 5.5%.", "The remaining notes are on the crystal's structure and ground state.", "The crystal's relaxation moved far from the starting structure.", "Its cell's b ends 7% shorter than in the measured structure from which it began. The calculation leaves out thermal and zero-point expansion.", "In our tests on crystals of molecules, so narrow a gap in r²SCAN+rVV10 was typically 25 to 40% narrower than HSE06's."]}, "run_times": {"this_property": ["HSE06 single point with band energies (18 atoms, 24 k-points, bands at 5 k-points): 26 s on 32 vCPUs (AMD EPYC).", "r²SCAN+rVV10 single point with independent-particle optics (18 atoms, 40 k-points, 173 bands, k·p interpolation between the k-points): 38 s on 16 vCPUs (AMD EPYC).", "r²SCAN+rVV10 single point with independent-particle optics (18 atoms, 40 k-points, 1 k-point for the optics, 33 empty bands): 24 s on 16 vCPUs (AMD EPYC).", "Together these used 30 vCPU-minutes."]}}